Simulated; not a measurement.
{"step": "Rh(Me-amd)(CO)* → Rh(CO)* + Me-amd*", "abbreviations": {"Me-amd": "N,N'-dimethylacetamidinate, C4H9N2"}, "face": "MnP-type RhSi(011)", "about": "Part of a network of reactions for the thermal atomic layer deposition of RhSi on itself. The slab was cut from the crystal at rev-vdW-DF2's lattice (a = 5.570, b = 3.107, c = 6.393 Å), and is 7.0 Å thick, with its lowest 50% of atoms held and Si outermost. In rev-vdW-DF2 it had the lowest surface energy of 38 endings of 9 low-index faces that aren't polar, each in its smallest cell, at chemical potentials midway between those of the film's equilibria with its two neighbouring solids. In rev-vdW-DF2's tests of this slab with Cl, CO and an adatom, a finer k-mesh than the energies' moved an energy of adsorption by up to 0.02 eV (1.2%), and more held layers by 0.05 eV (3.8%), where the percentages are of those energies' mean size. The film is taken to be this form of the crystal, though it may grow in another, or be amorphous.", "method": "Plane-wave PAW DFT in our DFT code. rev-vdW-DF2 made the structures and vibrations, from starts that learned potentials proposed, and r²SCAN+rVV10, optB88-vdW and RPBE are single points on those structures. optB88-vdW is close kin to rev-vdW-DF2, so their agreement shows little, and RPBE has no dispersion, so it binds large fragments too weakly. A star marks what is adsorbed. Each fragment is alone in its cell on a clean face, where a film that grows is crowded and rough. Energies are electronic, with no zero-point energy unless they say so. The slab is Rh48Si48, with its lowest 48 atoms held, in a cell of 1.58 nm² by 25 Å, with a dipole correction. Its k-mesh is 2×2 shifted for structures and 2×2 shifted for energies, which are extrapolated from a Gaussian smearing of 0.2 eV. Each energy had a search for lower electronic states. rev-vdW-DF2's also tested for a magnet, and the other methods have spin only where it found one. Wavenumbers are with the slab held still, so by the reduced mass the stretch of a bond to one of its atoms is too low, by up to about half where that atom is much the lighter. Reactants and products are each at their lowest found, and apart, from runs that aren't among those timed here. Atoms count as bonded within 1.22 times the sum of their covalent radii plus 0.1 Å, and hollows of different stacking aren't told apart.", "search": "The learned potential PET-MAD began 32 scans, and refined the lowest, which it also tried at 24 other places. Another learned potential climbed from 32 copies of the lowest tops. DFT tried 1 of the lowest paths, and a lower one may exist. Moves between sites and conformers are taken to be faster than the step. One calculator jumped between all these structures, which is the likely cause of any warning on its trajectory's energy.", "known_errors": ["Against 15 barriers of small molecules on Ru, Rh, Ir and NiAl, derived from measurements (three are those of functionals that match molecular beams, one of them RPBE), the mean absolute error was 0.41 eV (46% of the mean size) in rev-vdW-DF2, 0.50 (55%) in r²SCAN+rVV10, 0.35 (39%) in optB88-vdW and 0.16 (18%) in RPBE. On average rev-vdW-DF2 put the 7 from the gas 0.56 eV (77%) too low, the 5 splittings on the surface 0.29 eV (31%) too low and the 3 recombinations 0.28 eV (22%) too high. In rev-vdW-DF2, 29 differences between them of over 0.2 eV (0.87 on average) were 58% off, and 86% had the right sign. So rev-vdW-DF2 missed our pass mark (0.2 eV and 25%, with differences under 50% off and 85% right in sign). RPBE met it. Trends between faces are barely tested. No measured case had a halogen, a precursor or a large ligand, or was on Mo or a silicide.", "In all 26 whole reactions that were checked against tabulated enthalpies (of metal halides, carbonyls and RuO₄), all four methods put the way from the gaseous precursor to the film too far uphill, by a mean 1.6 to 1.9 eV a molecule (47% to 57% of the mean size). Their spread doesn't show this error, and how it's shared among the steps is unknown.", "A random 162 steps were searched again on PET-MAD alone, about three times as hard and from another seed. In rev-vdW-DF2 its top was over 0.1 eV lower (about 14% of a typical barrier) in 24, and that much higher in 11. Only 10 of the lower ones were converged saddles that lead to the products, and those were at most 0.5 eV lower.", "As a test of the program alone, VASP made r²SCAN+rVV10 single points on the same structures for 1099 steps of smaller fragments without spin. Its barriers differed from our DFT code's by a mean 0.004 eV (0.6% of their mean size), and by at most 0.03."], "outcome": "The top is a saddle that was converged on DFT's forces, with a negative curvature along its mode. DFT relaxations from its two sides gave the structures before and after it. Those could stop at 0.05 eV/Å, so either may be a shelf and no true minimum.", "top_above_the_reactants_eV": {"rev-vdW-DF2": 0.4, "r²SCAN+rVV10": 0.42, "optB88-vdW": 0.42, "RPBE": 0.39, "range": "0.03 eV, 7% of their mean size (0.02 eV without RPBE)"}, "reaction_energy_eV": {"rev-vdW-DF2": 0.02, "r²SCAN+rVV10": 0.03, "optB88-vdW": -0.02, "RPBE": -0.26, "range": "0.29 eV, of values near zero (0.05 eV without RPBE)", "signs": "too near zero to tell"}, "rates": {"about": "By transition-state theory, at kT/h over the highest in free energy of the top and the two sides, with no tunnelling, diffusion or count of equivalent paths. Where two fragments meet, a constant is per site, and is to be multiplied by both coverages. The adsorbate's atoms vibrate harmonically on a rigid slab, with imaginary modes and those under 50 cm⁻¹ raised to that, which understates the entropy of what is loosely bound.", "°C": [200, 300, 400], "forward": {"rev-vdW-DF2_zero_point_change_to_the_top_eV": -0.01, "rev-vdW-DF2_prefactor_over_the_top_at_300_°C_per_s": "2.4e+12", "log10_rate_constant_per_s": {"rev-vdW-DF2": [8.2, 8.9, 9.5], "r²SCAN+rVV10": [8.0, 8.8, 9.3], "optB88-vdW": [8.0, 8.7, 9.3], "RPBE": [8.3, 9.0, 9.5], "range": [0.3, 0.3, 0.2], "range_without_RPBE": [0.2, 0.2, 0.2]}}, "backward": {"rev-vdW-DF2_zero_point_change_to_the_top_eV": -0.03, "rev-vdW-DF2_prefactor_over_the_top_at_300_°C_per_s": "3.4e+12", "log10_rate_constant_per_s": {"rev-vdW-DF2": [8.7, 9.4, 9.9], "r²SCAN+rVV10": [8.7, 9.4, 9.8], "optB88-vdW": [8.0, 8.8, 9.4], "RPBE": [5.8, 7.0, 7.8], "range": [2.9, 2.4, 2.1], "range_without_RPBE": [0.7, 0.6, 0.5]}}}, "in_rev-vdW-DF2": {"apart": {"Rh(Me-amd)(CO)*": "Rh to 4 Rh and 2 Si; N to 1 Rh; N to 1 Si", "Rh(CO)*": "Rh to 4 Rh and 2 Si", "Me-amd*": "N to 1 Si (×2)"}, "along_the_path": {"before": {"eV_against_the_top_on_the_structures_mesh": -0.39, "parting_Rh1–N6_Å": 2.22, "bonded": "Rh to 4 Rh and 2 Si; N to 1 Rh; N to 1 Si"}, "top": {"eV_against_the_top_on_the_structures_mesh": 0.0, "parting_Rh1–N6_Å": 3.05, "bonded": "Rh to 4 Rh and 2 Si; N to 1 Rh and 1 Si; N to 1 Si"}, "after": {"eV_against_the_top_on_the_structures_mesh": -0.03, "parting_Rh1–N6_Å": 3.36, "bonded": "Rh to 4 Rh and 2 Si; N to 1 Rh and 1 Si; N to 1 Si"}}, "at_the_top": {"bonds_to_the_slab_Å": {"Rh1–Si(s)": [2.27, 2.5], "Rh1–Rh(s)": [2.76, 2.78, 2.96, 2.97], "N6–Rh(s)": [2.24], "N6–Si(s)": [2.32], "N12–Si(s)": [1.83]}, "own_bonds_Å": {"C2–N6": 1.48, "N6–C7": 1.36, "C7–C8": 1.5, "C7–N12": 1.33, "N12–C13": 1.47, "Rh1–C17": 1.85, "C17–O18": 1.16}, "bader_charge_e": -1.1, "bader_charges_e": {"Rh1": -0.26, "C2": 0.3, "N6": -1.11, "C7": 0.99, "C8": 0.02, "N12": -1.4, "C13": 0.31, "C17": 0.9, "O18": -1.13}, "work_function_eV": {"clean": 4.84, "with_it": 4.05}, "d_band_centre_of_the_bonded_atoms_when_clean_eV": -2.07, "largest_move_of_a_slab_atom_Å": 0.26, "wavenumbers_cm-1": "79i 40 52 66 83 103 104 125 136 160 177 198 227 240 268 310 357 366 398 398 485 516 563 611 817 945 1002 1015 1079 1089 1114 1129 1152 1336 1360 1372 1401 1413 1422 1430 1435 1450 1455 1493 1949 2907 2928 2949 2976 2999 3003 3008 3020 3084", "structure_Å": "Rh1 0.00 0.00 1.02; C2 2.43 1.98 2.31; H3 2.20 2.73 1.55; H4 1.51 1.78 2.89; H5 3.20 2.40 2.98; N6 2.89 0.75 1.64; C7 3.32 -0.27 2.43; C8 3.66 0.01 3.86; H9 2.78 0.41 4.40; H10 4.44 0.78 3.92; H11 4.01 -0.88 4.39; N12 3.47 -1.49 1.92; C13 4.07 -2.59 2.70; H14 4.14 -3.47 2.04; H15 3.44 -2.85 3.56; H16 5.09 -2.33 3.03; C17 -0.77 -1.02 2.36; O18 -1.30 -1.69 3.15; Si(s) 0.11 -0.02 -1.48; Rh(s) 0.26 2.34 -0.79; Rh(s) 0.82 -2.25 -0.72; Rh(s) -1.84 -1.24 -0.62; Rh(s) 2.32 0.31 -0.48; Si(s) -1.74 1.22 0.22; Si(s) 4.40 1.45 0.03; Si(s) 3.08 -1.82 0.16"}}, "run_times": ["a search for a fragment's poses with the learned potential PET-MAD (114 atoms): 1,212 s on 16 vCPUs (AMD EPYC).", "a search for a step's saddles with the learned potential PET-MAD (114 atoms): 1,653 s on 16 vCPUs (AMD EPYC).", "rev-vdW-DF2 search for a saddle and its ends in our DFT code, with the learned potential PET-MAD choosing the steps (114 atoms): 734 s on 16 vCPUs (Intel Xeon).", "rev-vdW-DF2 relaxation of a slab in our DFT code (96 atoms): 34 s on 16 vCPUs (AMD EPYC).", "rev-vdW-DF2 single point on a slab in our DFT code, with a search for lower electronic states, 3 runs (96 to 114 atoms): 30 to 360 s each on 16 vCPUs (AMD EPYC).", "r²SCAN+rVV10 single point on a slab in our DFT code, with a search for lower electronic states, 2 runs (96 to 114 atoms): 138 to 195 s each on 16 vCPUs (AMD EPYC).", "optB88-vdW single point on a slab in our DFT code, with a search for lower electronic states, 2 runs (96 to 114 atoms): 26 to 45 s each on 16 vCPUs (AMD EPYC).", "RPBE single point on a slab in our DFT code, with a search for lower electronic states, 2 runs (96 to 114 atoms): 19 to 42 s each on 16 vCPUs (AMD EPYC).", "searches for saddles and their ends with a learned potential, and not DFT (114 atoms): 43 s on one shared H100.", "rev-vdW-DF2 force constants of an adsorbate by finite differences in our DFT code, 3 runs (114 atoms): 1,453 to 3,531 s each on 16 vCPUs (Intel Xeon)."]}